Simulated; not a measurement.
{"material": "β-AlIn₀.₂₅Ga₀.₇₅O₃/β-In₀.₂₅Ga₁.₇₅O₃ on β-Ga₂O₃(010)", "family": "junctions of β-Ga₂O₃'s alloys", "design": {"substrate": "beta-Ga2O3", "face": "010", "first": "beta-AlIn0.25Ga0.75O3", "second": "beta-In0.25Ga1.75O3"}, "junction": "β-AlIn₀.₂₅Ga₀.₇₅O₃/β-In₀.₂₅Ga₁.₇₅O₃ on β-Ga₂O₃(010)", "structure": "β-gallia", "substrate": "β-Ga₂O₃", "face": "(010)", "method": {"program": "dft", "version": "0.2.0 for most permittivities and relaxations of superlattices", "settings": "PAW at 520 eV. Each layer is relaxed in r²SCAN as a strained bulk crystal. Its band edges are those of a dielectric-dependent hybrid, which is PBE0 with its share of exact exchange set once to the inverse of the layer's electronic permittivity in r²SCAN. r²SCAN adds the shifts from a finer k-mesh and from spin–orbit coupling. The potentials at the atoms of an r²SCAN superlattice line up the two layers, whose middles are held while the interfaces relax, and the barriers are the mean of its two interfaces'."}, "check_against_measurements": {"summary": "The barrier for electrons was compared with 10 measured junctions of β-(Al,Ga)₂O₃ on β-Ga₂O₃ (Bhuiyan et al., 2020, 2021 and 2023; Wakabayashi et al., 2018), each a valence offset from photoemission plus measured gaps, with up to 52% Al, which was rounded to eighths. Its mean error was 0.07 eV in a value and 0.12 eV in a change between two junctions, but nine of the ten come from one laboratory and are uncertain by 0.15 to 0.2 eV, and four are on (100), which isn't offered here since its calculated value depends by up to 0.2 eV on where the alloy's cell is cut. The barrier for holes, on which the type of alignment rests, failed its check, and the face's effect, alloys with In or more Al, other substrates and the gaps are unchecked.", "properties": {"barrier for electrons": {"bar": "met", "least_change_taken_as_resolved": "0.2 eV"}}, "failed": {"barrier for holes": "an error in a change of 0.133 eV, against a bar of 0.06 and 0.125 for predicting no change"}}, "warnings": "An alloy is one small ordered cell, the interfaces are undoped, and the atoms don't vibrate. Whether a layer could be grown, or would relax its strain, separate or take another structure, is untested.", "definitions": "The barrier for electrons is the second layer's conduction edge less the first's, and that for holes is the first's valence edge less the second's. Of the four methods, the last is the result, and the only one that the check against measurements speaks of. The substrate only sets the lattice in the plane. Strain is positive under tension, against a lattice that in an alloy is interpolated linearly between calculated ones.", "barriers_from_the_first_layer_into_the_second_eV": {"r²SCAN": {"electrons": -0.796, "holes": 0.221}, "HSE06": {"electrons": -0.74, "holes": 0.192}, "dielectric-dependent hybrid": {"electrons": -0.858, "holes": -0.029}, "that hybrid with spin–orbit coupling": {"electrons": -0.858, "holes": -0.028}}, "calculated_alignment": "between straddling and staggered, as one barrier is under 0.1 eV", "layers": [{"material": "β-AlIn₀.₂₅Ga₀.₇₅O₃", "is_an_ordered_model_of_an_alloy": true, "strains_along_the_cell_vectors_in_the_plane_percent": [0.73, 0.34], "principal_strains_in_the_plane_percent": [0.07, 0.84], "strain_along_the_growth_percent": -0.52, "mean_bonds_A": {"In–O": 2.131, "Al–O": 1.952, "Ga–O in tetrahedra": 1.841, "Al–O in tetrahedra": 1.796}, "electronic_permittivity_r2scan": 3.4, "share_of_exact_exchange": 0.294, "orbitals_of_the_edges_r2scan": {"valence": {"O 2p": 0.98, "Al 3p": 0.007}, "conduction": {"O 2s": 0.285, "O 2p": 0.092, "In 5s": 0.166, "Al 3s": 0.137, "Al 3p": 0.008, "Ga 4s": 0.296, "Ga 4p": 0.013}}, "gap_eV": {"r²SCAN": 3.441, "HSE06": 4.546, "dielectric-dependent hybrid": 5.732, "that hybrid with spin–orbit coupling": 5.733}, "structure_before_relaxing_A": {"symbols": ["O", "O", "O", "O", "O", "O", "O", "O", "O", "O", "O", "O", "In", "Al", "Al", "Al", "Ga", "Al", "Ga", "Ga"], "cell": [[5.809, 0.0, 0.0], [-2.925066, 11.899769, 0.0], [0.0, 0.0, 3.012804]], "positions": [[0.156354, 1.963462, 0.0], [2.764431, 2.05866, 0.0], [0.04208, 5.902285, 0.0], [2.841854, 5.997484, 0.0], [0.119503, 9.841109, 0.0], [2.72758, 9.936307, 0.0], [4.304387, 0.047599, 1.506402], [1.582036, 3.891225, 1.506402], [4.190113, 3.986423, 1.506402], [-1.306179, 7.913346, 1.506402], [1.301898, 8.008545, 1.506402], [-1.420453, 11.85217, 1.506402], [2.990452, 4.045922, 0.0], [-0.106518, 7.853848, 0.0], [1.356015, 1.903963, 1.506402], [1.527919, 9.995806, 1.506402], [4.354899, 1.070979, 0.0], [-1.470965, 10.82879, 0.0], [-0.008432, 4.878905, 1.506402], [2.892366, 7.020864, 1.506402]]}, "structure_after_relaxing_A": {"symbols": ["O", "O", "O", "O", "O", "O", "O", "O", "O", "O", "O", "O", "In", "Al", "Al", "Al", "Ga", "Al", "Ga", "Ga"], "cell": [[5.809, 0.0, 0.0], [-2.925066, 11.899769, 0.0], [0.0, 0.0, 3.005435]], "positions": [[0.178785, 1.755214, -0.0], [2.671347, 1.874483, 0.0], [0.100165, 6.05882, -0.0], [2.87577, 6.191707, -0.0], [0.088729, 9.864299, 0.0], [2.702485, 9.982857, 0.0], [4.273405, -0.05353, 1.502718], [1.440109, 3.761839, 1.502718], [4.373211, 3.946846, 1.502718], [-1.20286, 7.980113, 1.502718], [1.291338, 8.136985, 1.502718], [-1.465114, 11.731685, 1.502718], [2.954364, 4.066224, 0.0], [-0.051966, 7.949889, -0.0], [1.311528, 1.721195, 1.502718], [1.49962, 10.028781, 1.502718], [4.322254, 0.987859, 0.0], [-1.497701, 10.780213, 0.0], [0.039388, 4.991616, 1.502718], [2.934486, 7.240595, 1.502718]]}}, {"material": "β-In₀.₂₅Ga₁.₇₅O₃", "is_an_ordered_model_of_an_alloy": true, "strains_along_the_cell_vectors_in_the_plane_percent": [-0.89, -1.46], "principal_strains_in_the_plane_percent": [-1.8, -0.75], "strain_along_the_growth_percent": 0.91, "mean_bonds_A": {"In–O": 2.131, "Ga–O": 2.003, "Ga–O in tetrahedra": 1.841}, "electronic_permittivity_r2scan": 3.8, "share_of_exact_exchange": 0.263, "orbitals_of_the_edges_r2scan": {"valence": {"O 2p": 0.984, "Ga 3d": 0.012}, "conduction": {"O 2s": 0.313, "O 2p": 0.016, "In 5s": 0.104, "Ga 4s": 0.558, "Ga 4p": 0.008}}, "gap_eV": {"r²SCAN": 2.866, "HSE06": 3.999, "dielectric-dependent hybrid": 4.845, "that hybrid with spin–orbit coupling": 4.846}, "structure_before_relaxing_A": {"symbols": ["O", "O", "O", "O", "O", "O", "O", "O", "O", "O", "O", "O", "In", "Ga", "Ga", "Ga", "Ga", "Ga", "Ga", "Ga"], "cell": [[5.809, 0.0, 0.0], [-2.925066, 11.899769, 0.0], [0.0, 0.0, 3.109887]], "positions": [[0.156354, 1.963462, 0.0], [2.764431, 2.05866, 0.0], [0.04208, 5.902285, 0.0], [2.841854, 5.997484, 0.0], [0.119503, 9.841109, 0.0], [2.72758, 9.936307, 0.0], [4.304387, 0.047599, 1.554943], [1.582036, 3.891225, 1.554943], [4.190113, 3.986423, 1.554943], [-1.306179, 7.913346, 1.554943], [1.301898, 8.008545, 1.554943], [-1.420453, 11.85217, 1.554943], [2.990452, 4.045922, 0.0], [-0.106518, 7.853848, 0.0], [1.356015, 1.903963, 1.554943], [1.527919, 9.995806, 1.554943], [4.354899, 1.070979, 0.0], [-1.470965, 10.82879, 0.0], [-0.008432, 4.878905, 1.554943], [2.892366, 7.020864, 1.554943]]}, "structure_after_relaxing_A": {"symbols": ["O", "O", "O", "O", "O", "O", "O", "O", "O", "O", "O", "O", "In", "Ga", "Ga", "Ga", "Ga", "Ga", "Ga", "Ga"], "cell": [[5.809, 0.0, 0.0], [-2.925066, 11.899769, 0.0], [0.0, 0.0, 3.114015]], "positions": [[0.124388, 1.845906, 0.0], [2.699925, 1.914198, 0.0], [0.081473, 5.960516, -0.0], [2.884806, 6.1848, -0.0], [0.124481, 9.860143, -0.0], [2.716073, 9.915965, 0.0], [4.298058, 0.012219, 1.557008], [1.491757, 3.828511, 1.557008], [4.354042, 3.953221, 1.557008], [-1.255547, 7.968567, 1.557008], [1.29488, 8.059449, 1.557008], [-1.4658, 11.780909, 1.557008], [2.986466, 4.070566, -0.0], [-0.081876, 7.893461, -0.0], [1.287049, 1.800405, 1.557008], [1.520232, 10.016515, 1.557008], [4.311477, 0.996902, 0.0], [-1.484358, 10.798468, 0.0], [0.034155, 4.96661, 1.557008], [2.917659, 7.170362, 1.557008]]}}], "superlattice": {"thicknesses_A": {"β-AlIn₀.₂₅Ga₀.₇₅O₃": 10.5, "β-In₀.₂₅Ga₁.₇₅O₃": 10.9}, "atoms_held": [2, 5, 9, 12, 16, 19, 22, 25, 29, 32, 36, 39, 44, 47, 50, 53, 58, 61, 64, 67, 71, 74, 78, 81, 85, 88, 93, 96, 100, 103, 107, 110, 113, 116, 121, 124, 127, 130, 135, 138], "structure_before_relaxing_A": {"symbols": ["O", "O", "O", "O", "O", "O", "O", "O", "O", "O", "O", "O", "O", "O", "O", "O", "O", "O", "O", "O", "O", "O", "O", "O", "O", "O", "O", "O", "O", "O", "O", "O", "O", "O", "O", "O", "O", "O", "O", "O", "O", "O", "In", "In", "In", "In", "Al", "Al", "Al", "Al", "Al", "Al", "Al", "Al", "Al", "Al", "Ga", "Ga", "Ga", "Ga", "Al", "Al", "Al", "Ga", "Ga", "Ga", "Ga", "Ga", "Ga", "Ga", "O", "O", "O", "O", "O", "O", "O", "O", "O", "O", "O", "O", "O", "O", "O", "O", "O", "O", "O", "O", "O", "O", "O", "O", "O", "O", "O", "O", "O", "O", "O", "O", "O", "O", "O", "O", "O", "O", "O", "O", "O", "O", "In", "In", "In", "Ga", "Ga", "Ga", "Ga", "Ga", "Ga", "Ga", "Ga", "Ga", "Ga", "Ga", "Ga", "Ga", "Ga", "Ga", "Ga", "Ga", "Ga", "Ga", "Ga", "Ga", "Ga", "Ga", "Ga", "Ga"], "cell": [[5.809, 0.0, 0.0], [-2.925066, 11.899769, 0.0], [0.0, 0.0, 21.418075]], "positions": [[0.178785, 1.755214, -0.0], [0.178785, 1.755214, 3.005435], [0.178785, 1.755214, 6.01087], [0.178785, 1.755214, 9.016305], [2.671347, 1.874483, 3.005435], [2.671347, 1.874483, 6.01087], [2.671347, 1.874483, 9.016305], [0.100165, 6.05882, -0.0], [0.100165, 6.05882, 3.005435], [0.100165, 6.05882, 6.01087], [0.100165, 6.05882, 9.016305], [2.87577, 6.191707, 3.005435], [2.87577, 6.191707, 6.01087], [2.87577, 6.191707, 9.016305], [0.088729, 9.864299, -0.0], [0.088729, 9.864299, 3.005435], [0.088729, 9.864299, 6.01087], [0.088729, 9.864299, 9.016305], [2.702485, 9.982857, 3.005435], [2.702485, 9.982857, 6.01087], [2.702485, 9.982857, 9.016305], [1.348339, 11.846239, 1.502718], [1.348339, 11.846239, 4.508153], [1.348339, 11.846239, 7.513588], [1.440109, 3.761839, 1.502718], [1.440109, 3.761839, 4.508153], [1.440109, 3.761839, 7.513588], [1.440109, 3.761839, 10.519023], [4.373211, 3.946846, 1.502718], [4.373211, 3.946846, 4.508153], [4.373211, 3.946846, 7.513588], [-1.20286, 7.980113, 1.502718], [-1.20286, 7.980113, 4.508153], [-1.20286, 7.980113, 7.513588], [-1.20286, 7.980113, 10.519023], [1.291338, 8.136985, 1.502718], [1.291338, 8.136985, 4.508153], [1.291338, 8.136985, 7.513588], [-1.465114, 11.731685, 1.502718], [-1.465114, 11.731685, 4.508153], [-1.465114, 11.731685, 7.513588], [-1.465114, 11.731685, 10.519023], [2.954364, 4.066224, -0.0], [2.954364, 4.066224, 3.005435], [2.954364, 4.066224, 6.01087], [2.954364, 4.066224, 9.016305], [-0.051966, 7.949889, 3.005435], [-0.051966, 7.949889, 6.01087], [-0.051966, 7.949889, 9.016305], [1.311528, 1.721195, 1.502718], [1.311528, 1.721195, 4.508153], [1.311528, 1.721195, 7.513588], [1.49962, 10.028781, 1.502718], [1.49962, 10.028781, 4.508153], [1.49962, 10.028781, 7.513588], [1.49962, 10.028781, 10.519023], [4.322254, 0.987859, -0.0], [4.322254, 0.987859, 3.005435], [4.322254, 0.987859, 6.01087], [4.322254, 0.987859, 9.016305], [-1.497701, 10.780213, 3.005435], [-1.497701, 10.780213, 6.01087], [-1.497701, 10.780213, 9.016305], [0.039388, 4.991616, 1.502718], [0.039388, 4.991616, 4.508153], [0.039388, 4.991616, 7.513588], [2.934486, 7.240595, 1.502718], [2.934486, 7.240595, 4.508153], [2.934486, 7.240595, 7.513588], [2.934486, 7.240595, 10.519023], [0.124388, 1.845906, 12.07603], [0.124388, 1.845906, 15.190045], [0.124388, 1.845906, 18.30406], [2.699925, 1.914198, 12.07603], [2.699925, 1.914198, 15.190045], [2.699925, 1.914198, 18.30406], [2.699925, 1.914198, -0.0], [0.081473, 5.960516, 12.07603], [0.081473, 5.960516, 15.190045], [0.081473, 5.960516, 18.30406], [2.884806, 6.1848, 12.07603], [2.884806, 6.1848, 15.190045], [2.884806, 6.1848, 18.30406], [2.884806, 6.1848, -0.0], [0.124481, 9.860143, 12.07603], [0.124481, 9.860143, 15.190045], [0.124481, 9.860143, 18.30406], [2.716073, 9.915965, 12.07603], [2.716073, 9.915965, 15.190045], [2.716073, 9.915965, 18.30406], [2.716073, 9.915965, -0.0], [4.298058, 0.012219, 10.519023], [4.298058, 0.012219, 13.633038], [4.298058, 0.012219, 16.747053], [4.298058, 0.012219, 19.861068], [1.491757, 3.828511, 13.633038], [1.491757, 3.828511, 16.747053], [1.491757, 3.828511, 19.861068], [4.354042, 3.953221, 10.519023], [4.354042, 3.953221, 13.633038], [4.354042, 3.953221, 16.747053], [4.354042, 3.953221, 19.861068], [-1.255547, 7.968567, 13.633038], [-1.255547, 7.968567, 16.747053], [-1.255547, 7.968567, 19.861068], [1.29488, 8.059449, 10.519023], [1.29488, 8.059449, 13.633038], [1.29488, 8.059449, 16.747053], [1.29488, 8.059449, 19.861068], [-1.4658, 11.780909, 13.633038], [-1.4658, 11.780909, 16.747053], [-1.4658, 11.780909, 19.861068], [2.986466, 4.070566, 12.07603], [2.986466, 4.070566, 15.190045], [2.986466, 4.070566, 18.30406], [-0.081876, 7.893461, 12.07603], [-0.081876, 7.893461, 15.190045], [-0.081876, 7.893461, 18.30406], [-0.081876, 7.893461, -0.0], [1.287049, 1.800405, 10.519023], [1.287049, 1.800405, 13.633038], [1.287049, 1.800405, 16.747053], [1.287049, 1.800405, 19.861068], [1.520232, 10.016515, 13.633038], [1.520232, 10.016515, 16.747053], [1.520232, 10.016515, 19.861068], [4.311477, 0.996902, 12.07603], [4.311477, 0.996902, 15.190045], [4.311477, 0.996902, 18.30406], [-1.484358, 10.798468, 12.07603], [-1.484358, 10.798468, 15.190045], [-1.484358, 10.798468, 18.30406], [-1.484358, 10.798468, -0.0], [0.034155, 4.96661, 10.519023], [0.034155, 4.96661, 13.633038], [0.034155, 4.96661, 16.747053], [0.034155, 4.96661, 19.861068], [2.917659, 7.170362, 13.633038], [2.917659, 7.170362, 16.747053], [2.917659, 7.170362, 19.861068]]}, "structure_after_relaxing_A": {"symbols": ["O", "O", "O", "O", "O", "O", "O", "O", "O", "O", "O", "O", "O", "O", "O", "O", "O", "O", "O", "O", "O", "O", "O", "O", "O", "O", "O", "O", "O", "O", "O", "O", "O", "O", "O", "O", "O", "O", "O", "O", "O", "O", "In", "In", "In", "In", "Al", "Al", "Al", "Al", "Al", "Al", "Al", "Al", "Al", "Al", "Ga", "Ga", "Ga", "Ga", "Al", "Al", "Al", "Ga", "Ga", "Ga", "Ga", "Ga", "Ga", "Ga", "O", "O", "O", "O", "O", "O", "O", "O", "O", "O", "O", "O", "O", "O", "O", "O", "O", "O", "O", "O", "O", "O", "O", "O", "O", "O", "O", "O", "O", "O", "O", "O", "O", "O", "O", "O", "O", "O", "O", "O", "O", "O", "In", "In", "In", "Ga", "Ga", "Ga", "Ga", "Ga", "Ga", "Ga", "Ga", "Ga", "Ga", "Ga", "Ga", "Ga", "Ga", "Ga", "Ga", "Ga", "Ga", "Ga", "Ga", "Ga", "Ga", "Ga", "Ga", "Ga"], "cell": [[5.809, 0.0, 0.0], [-2.925066, 11.899769, 0.0], [0.0, 0.0, 21.418075]], "positions": [[0.152165, 1.793031, 0.038102], [0.169556, 1.778924, 3.016641], [0.178785, 1.755214, 6.01087], [0.139654, 1.792006, 8.962623], [2.674363, 1.881371, 3.019501], [2.671347, 1.874483, 6.01087], [2.687409, 1.890848, 8.965715], [0.091646, 5.977338, -0.042592], [0.096507, 6.044342, 2.995558], [0.100165, 6.05882, 6.01087], [0.093699, 6.051514, 9.034309], [2.871644, 6.180517, 3.009514], [2.87577, 6.191707, 6.01087], [2.872828, 6.184368, 9.032373], [0.136551, 9.870405, 0.022622], [0.088728, 9.865328, 3.006727], [0.088729, 9.864299, 6.01087], [0.086949, 9.862318, 9.022698], [2.701249, 9.988004, 3.016797], [2.702485, 9.982857, 6.01087], [2.692699, 9.989849, 9.012621], [1.35787, 11.843094, 1.490675], [1.348339, 11.846239, 4.508153], [1.342481, 11.838345, 7.513092], [1.45312, 3.763672, 1.490462], [1.440109, 3.761839, 4.508153], [1.448451, 3.772524, 7.519502], [1.470383, 3.821903, 10.557669], [4.361161, 3.946608, 1.487095], [4.373211, 3.946846, 4.508153], [4.372337, 3.967933, 7.514495], [-1.230755, 7.974015, 1.549041], [-1.20286, 7.980113, 4.508153], [-1.202987, 7.9776, 7.516151], [-1.228743, 7.972943, 10.494298], [1.299529, 8.121573, 1.562091], [1.291338, 8.136985, 4.508153], [1.292164, 8.13227, 7.511849], [-1.463333, 11.784038, 1.565535], [-1.465114, 11.731685, 4.508153], [-1.46771, 11.730949, 7.510255], [-1.464765, 11.737479, 10.479139], [2.966257, 4.06597, -0.035206], [2.959, 4.063871, 3.004], [2.954364, 4.066224, 6.01087], [2.971058, 4.065772, 9.031189], [-0.045093, 7.937464, 3.01653], [-0.051966, 7.949889, 6.01087], [-0.046478, 7.940346, 9.015188], [1.31473, 1.754003, 1.522451], [1.311528, 1.721195, 4.508153], [1.31792, 1.727889, 7.499295], [1.491485, 10.018626, 1.531211], [1.49962, 10.028781, 4.508153], [1.500727, 10.024287, 7.507595], [1.490596, 10.01898, 10.510511], [4.313117, 0.992046, -0.013226], [4.323395, 0.987056, 2.99969], [4.322254, 0.987859, 6.01087], [4.310855, 0.969941, 9.023674], [-1.498302, 10.774452, 3.021135], [-1.497701, 10.780213, 6.01087], [-1.502426, 10.764606, 8.999019], [0.038616, 4.965556, 1.498867], [0.039388, 4.991616, 4.508153], [0.047085, 4.994742, 7.519184], [2.9206, 7.215343, 1.494442], [2.934486, 7.240595, 4.508153], [2.9361, 7.228204, 7.52481], [2.919731, 7.217089, 10.551071], [0.118521, 1.813116, 12.077933], [0.124388, 1.845906, 15.190045], [0.123818, 1.842397, 18.305212], [2.695307, 1.903372, 12.075033], [2.699925, 1.914198, 15.190045], [2.695153, 1.908794, 18.30541], [2.68462, 1.892664, 0.037799], [0.088853, 5.986174, 12.098693], [0.081473, 5.960516, 15.190045], [0.078326, 5.96687, 18.296376], [2.88568, 6.201389, 12.086383], [2.884806, 6.1848, 15.190045], [2.882871, 6.177375, 18.296331], [2.884185, 6.191482, -0.03348], [0.135939, 9.868028, 12.031828], [0.124481, 9.860143, 15.190045], [0.128973, 9.864825, 18.298661], [2.682258, 9.921162, 12.01615], [2.716073, 9.915965, 15.190045], [2.717727, 9.912722, 18.30562], [2.693202, 9.92093, 0.041176], [4.286079, -0.046323, 10.555605], [4.291686, 0.002103, 13.644416], [4.298058, 0.012219, 16.747053], [4.298693, 0.014781, 19.84753], [1.486447, 3.82252, 13.63889], [1.491757, 3.828511, 16.747053], [1.477895, 3.812615, 19.845204], [4.368179, 3.951901, 10.55874], [4.354943, 3.953668, 13.63728], [4.354042, 3.953221, 16.747053], [4.355376, 3.931444, 19.846623], [-1.260396, 7.993138, 13.632155], [-1.255547, 7.968567, 16.747053], [-1.262425, 7.99293, 19.848188], [1.29934, 8.125065, 10.478591], [1.29426, 8.069246, 13.629413], [1.29488, 8.059449, 16.747053], [1.294141, 8.071527, 19.853929], [-1.473792, 11.761048, 13.617789], [-1.4658, 11.780909, 16.747053], [-1.468357, 11.765927, 19.864622], [2.977406, 4.073936, 12.092078], [2.986466, 4.070566, 15.190045], [2.981825, 4.061583, 18.296722], [-0.086502, 7.913679, 12.071937], [-0.081876, 7.893461, 15.190045], [-0.079653, 7.903548, 18.298789], [-0.083447, 7.909964, -0.018416], [1.279223, 1.765071, 10.526952], [1.284639, 1.78536, 13.630018], [1.287049, 1.800405, 16.747053], [1.273156, 1.782326, 19.870514], [1.527995, 10.015034, 13.618092], [1.520232, 10.016515, 16.747053], [1.530067, 10.02425, 19.871546], [4.300378, 0.9722, 12.083926], [4.311477, 0.996902, 15.190045], [4.308876, 0.998845, 18.296255], [-1.499037, 10.780361, 12.051958], [-1.484358, 10.798468, 15.190045], [-1.482263, 10.794073, 18.302525], [-1.493812, 10.795011, 0.013064], [0.032498, 4.994086, 10.544599], [0.034422, 4.967361, 13.636551], [0.034155, 4.96661, 16.747053], [0.025996, 4.961435, 19.840379], [2.918569, 7.180196, 13.64268], [2.917659, 7.170362, 16.747053], [2.916485, 7.181082, 19.836348]]}}, "run_times": ["r²SCAN relaxation of a strained layer in the DFT code (20 atoms): 32 s on 16 vCPUs (AMD EPYC).", "r²SCAN bands and permittivity of a strained layer in the DFT code (20 atoms): 92 s on 16 vCPUs (AMD EPYC).", "r²SCAN, HSE06, dielectric-dependent hybrid and spin–orbit levels of a strained layer in the DFT code (20 atoms): 115 s on 16 vCPUs (Intel Xeon).", "r²SCAN relaxation of a strained layer in the DFT code (20 atoms): 55 s on 16 vCPUs (AMD EPYC).", "r²SCAN bands and permittivity of a strained layer in the DFT code (20 atoms): 321 s on 16 vCPUs (AMD EPYC).", "r²SCAN, HSE06, dielectric-dependent hybrid and spin–orbit levels of a strained layer in the DFT code (20 atoms): 89 s on 16 vCPUs (AMD EPYC).", "r²SCAN relaxation of the superlattice (140 atoms): 172 s on 16 vCPUs (Intel Xeon)."]}